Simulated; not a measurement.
{"formula": "Ag2NCl3", "space_group": "C2/m", "property": "spin–orbit splittings at the band edges", "method": {"name": "r²SCAN with spin–orbit coupling", "program": "dft", "known_error": "In our tests on 11 semiconductors with no atom heavier than tellurium, r²SCAN's split-off energies were typically 5% under the measured ones (in Carrier and Wei, arXiv:cond-mat/0403409), while its gaps are usually too narrow, and its spin splittings have had only one test against measurement (Sakano et al., arXiv:1205.3005)."}, "notes": ["The bands, and so the gap, were made self-consistent with spin–orbit coupling, with no atom moved.", "The crystal has an inversion, which with time reversal keeps every level twofold, so no band's spins are split.", "Coordinates of k are in the reciprocal axes of the conventional cell.", "The remaining notes are on the crystal's structure and ground state.", "r²SCAN+rVV10 puts Cu's and Ag's filled d levels too high, so such a compound's gap is typically 1 to 2 eV too narrow, and can close."], "caution": "The crystal's structure or ground state is in some doubt; see the notes after the results.", "structure": {"cell": {"a": 12.175, "b": 5.692, "c": 7.9, "beta": 96.79}, "sites": [["Ag", "4i", 0.1374, 0, 0.4231], ["Ag", "4i", 0.2604, 0, 0.8458], ["N", "4i", 0.4552, 0, 0.0019], ["Cl", "4i", 0.0599, 0, 0.7096], ["Cl", "4i", 0.1901, 0, 0.1266], ["Cl", "4i", 0.3375, 0, 0.5667]], "relaxed_in": "r²SCAN+rVV10", "starting_structure": "a calculated one from the Alexandria database"}, "values": {"r²SCAN_gap_without_the_coupling_eV": 0.19, "r²SCAN_gap_with_the_coupling_eV": 0.19, "valence_top_at": "near k = (0, 0.46, 0.5)", "conduction_bottom_at": "zone-boundary point k = (0, 0, 0.5)", "valence_spin_splitting_meV": 0, "valence_spin_splitting_coefficient_α_eV_Å": 0, "conduction_spin_splitting_meV": 0, "conduction_spin_splitting_coefficient_α_eV_Å": 0}, "ground_state": {"method": "r²SCAN+rVV10", "program": "dft", "energy_above_hull_meV_per_atom": 36, "magnetic_order": "none"}, "notes_on_the_results": {"notes": ["Without the coupling, neither edge is a threefold level that lies clear of the other bands, so no split-off energy is given.", "The remaining notes are on the crystal's structure and ground state.", "The crystal's relaxation began in space group P-1 with 12 atoms in the primitive cell, and ended within 0.03 Å of the higher symmetry of space group C2/m.", "The crystal's strongest bonds, judged by their lengths, formed layers before its relaxation, and now form a three-dimensional network."]}, "run_times": {"this_property": ["r²SCAN single point (12 atoms, 48 k-points): 15 s on 4 vCPUs (Intel Xeon).", "r²SCAN single point (12 atoms, 160 k-points): 20 s on 16 vCPUs (Intel Xeon).", "r²SCAN single point with band energies, 3 runs (12 atoms, 96 k-points): from 6 s (bands at 45 k-points) to 32 s (bands at 259 k-points) on 16 vCPUs, summing to 57 s.", "r²SCAN+SOC single point with band energies (12 atoms, 60 k-points, with a search for the band edges over many further k-points): 29 s on 16 vCPUs (Intel Xeon).", "Together these used 29 vCPU-minutes."]}}